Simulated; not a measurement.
{"formula": "MgHg2Cd2Se5", "space_group": "I-4m2", "property": "band gap", "method": {"name": "HSE06, without phonons or spin–orbit coupling, but for the values that name the coupling", "program": "dft"}, "notes": ["The change that spin–orbit coupling makes to the gap is from HSE06 made self-consistent with it.", "In our tests on 16 gaps under 4 eV, HSE06 with the coupling was 0.2 eV narrower than measured on average, and it can be 1 eV narrower in an ionic crystal."], "values": {"band_gap_eV": 0.97, "gap_type": "direct", "valence_top_at": "Γ", "conduction_bottom_at": "Γ", "least_direct_gap_eV": 0.97, "band_gap_with_spin_orbit_eV": 0.86, "least_direct_gap_with_spin_orbit_eV": 0.86}, "structure": {"cell": {"a": 4.307, "c": 30.347}, "sites": [["Mg", "2a", 0, 0, 0], ["Hg", "4e", 0, 0, 0.1987], ["Cd", "4e", 0, 0, 0.403], ["Se", "2c", 0, 0.5, 0.25], ["Se", "4f", 0, 0.5, 0.0463], ["Se", "4f", 0, 0.5, 0.6473]], "relaxed_in": "r²SCAN+rVV10", "starting_structure": "a calculated one, made by putting other elements into a structure from the Materials Project or the Crystallography Open Database and relaxing it with the learned potential PET-OMat"}, "ground_state": {"method": "r²SCAN+rVV10", "program": "dft", "energy_above_hull_meV_per_atom": 19, "band_gap_eV": 0.5, "band_gap_with_spin_orbit_eV": 0.41, "magnetic_order": "none"}, "notes_on_the_results": {"on_the_method": {"known_error": "In our tests on 27 semiconductors to which it gave under 1 eV, HSE06 missed the measured gap by 0.2 eV on average."}}, "run_times": {"this_property": ["HSE06 single point with band energies (10 atoms, 49 k-points, bands at 1 k-point): 47 s on 16 vCPUs (AMD EPYC).", "HSE06 single point (10 atoms, 25 k-points): 24 s on 16 vCPUs (AMD EPYC).", "HSE06+SOC single point (10 atoms, 25 k-points): 4.8 min on 16 vCPUs (AMD EPYC).", "Together these used 96 vCPU-minutes."]}}